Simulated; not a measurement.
{"material": "amorphous SiO₂/largely crystalline HfO₂ with an oxide layer of 75% Li and 25% Eu", "family": "dipole layers between amorphous silica and largely crystalline hafnia", "design": {"dopant": "Li", "codopant": "Eu", "share": 25}, "added_cations_1e14_per_cm2": {"Eu": 1.81, "Li": 5.44}, "method": "Learned potentials made this structure. NEP89 quenched the two films, and PET-MAD relaxed them, and then, with every mass set to 25 u, melted the middle of the stack at 5000 K, held it at 3200 K for 4.5 ps, cooled it to 1400 K in 9 ps and then to 100 K, and relaxed it. r²SCAN in VASP at 420 eV (PAW, Γ point, dipole correction) then relaxed it for up to 12 steps, towards 0.12 eV/Å. Atoms tagged 0 stayed where the potentials put them, and those tagged 2 moved as one body. A threshold shift is the vacuum step of a blank, which is the same stack with a layer of HfO₂, less this stack's. The learned potential is poor for open 4f shells, so it melted Y in place of Eu, and only the DFT relaxation tells the two apart. There Eu is trivalent, with its 4f electrons held in the core, so their levels are left out of the gap. Our DFT code has no PAW file of Eu, Gd or Yb with 4f in the core, so VASP calculated these cells. The undoped ones are our DFT code's.", "check_against_measurements": "This method missed its check: for six elements, differences between mean shifts were 0.32 V off, where 0.25 was allowed and predicting no change gives 0.44. That supports a large change's direction, and not its size. The other quantities are unchecked. No measured shift was compared for Eu. No measured shift was compared for Li.", "limits": "There is no silicon channel, gate metal or fixed charge, and the layer was put at the interface by hand. The potentials have no explicit long-range electrostatics. PET-MAD's energies favour large dipoles more than r²SCAN's do, so it probably exaggerates differences between layers. The slab's free faces can set its gap. The melt's height is fixed by an assumed volume for each oxide, which the added thickness mostly repeats.", "note": "This is one small glass. Its step scatters from glass to glass by 0.6 to 1.2 V, depending on the layer, so only the mean of many is a prediction. A state's shares are of its weight inside VASP's PAW spheres, and another division would give other shares.", "zero_of_the_shifts": "The blank only adds HfO₂ to HfO₂, which should shift nothing, yet its vacuum step lies 0.26 ± 0.05 V from that of the stack with no layer, for an unknown cause. So the zero of these shifts is unsure by about that much, and those from the blank were mostly more negative than the measured ones.", "threshold_shift_of_all_cells_V": {"mean": -0.708, "standard_error": 0.075, "cells": 128, "mean_from_the_stack_with_no_layer": -0.443}, "r2SCAN": {"vacuum_step_hafnia_less_silica_eV": 0.485, "slab_gap_eV": 3.465, "highest_filled_state_shares": {"O": 0.83, "Si": 0.0, "Hf": 0.06, "Li": 0.0, "Eu": 0.11}, "lowest_empty_state_shares": {"O": 0.61, "Si": 0.37, "Hf": 0.0, "Li": 0.02, "Eu": 0.01}, "threshold_shift_V": -2.18, "largest_force_left_eV_per_angstrom": 0.159, "dopants": {"Eu": {"effective_coordination_number": 5.48, "oxygen_bond_angstrom": 2.295, "share_of_its_oxygens_on_Si": 0.3, "share_of_its_oxygens_on_Hf": 0.7}, "Li": {"effective_coordination_number": 3.17, "oxygen_bond_angstrom": 1.976, "share_of_its_oxygens_on_Si": 0.35, "share_of_its_oxygens_on_Hf": 0.65}}, "Si_O_Si_bridges": 44, "oxygens_on_one_Si": 8, "O_O_bonds": 0}, "structure_from_the_learned_potentials": {"cell_angstrom": [10.5, 10.5, 28.0], "elements": "O O O O O Si Si O O O O O O O Si O O Si O O O Si Si Si Si O O Si O O O Si O Si O O O O O O O Si O O O Si O Si O O Si Si O O Si O Si O O Si Si O O O Si O Si O O Si O Si O O O O Hf Hf O Hf Hf O O O O O O O O Hf O O Hf Hf O Hf O Hf Hf O O O Hf O Hf Hf O Hf O Hf O O O O Hf O Hf Hf O Hf O Hf O Hf O O O O O O O O O O O O O O O Hf Hf Hf O O O Li O Li Li Li Eu O O Li O Li Eu O", "tags": "00010000110000011110000101110100111110010010011010111110110100111001111021121221221111122221212221111121122211212212122211121112221211222121211211111111111111", "positions_angstrom": [[8.595, 2.858, 5.261], [7.49, 2.323, 7.571], [4.572, 2.184, 7.856], [2.634, 6.557, 12.67], [8.938, 7.068, 8.512], [7.246, 3.088, 6.162], [4.482, 1.883, 6.266], [7.182, 4.684, 6.445], [7.272, 3.595, 11.977], [4.452, 10.205, 9.954], [0.291, 10.341, 7.926], [3.583, 8.041, 5.809], [9.866, 8.601, 6.219], [5.073, 6.066, 6.373], [10.054, 2.414, 5.863], [9.869, 3.903, 12.092], [0.344, 3.081, 14.682], [4.094, 2.871, 9.287], [2.782, 2.411, 10.245], [5.875, 2.416, 5.582], [7.478, 7.368, 6.411], [3.532, 6.531, 6.413], [8.811, 2.454, 8.493], [2.598, 7.041, 14.283], [6.568, 6.095, 6.948], [8.855, 3.598, 9.636], [1.866, 9.994, 10.247], [3.035, 2.469, 11.968], [2.935, 6.519, 7.934], [3.849, 4.488, 9.318], [10.207, 0.818, 5.525], [3.209, 9.513, 6.397], [1.427, 2.388, 12.337], [0.656, 9.36, 11.121], [0.464, 10.281, 12.392], [9.352, 1.573, 13.143], [9.08, 1.158, 9.433], [2.65, 5.409, 5.599], [6.499, 6.269, 8.569], [5.287, 2.245, 10.274], [4.184, 0.282, 6.021], [2.167, 3.931, 6.14], [1.626, 5.716, 10.207], [8.343, 9.506, 8.038], [10.048, 2.59, 7.473], [7.718, 6.822, 9.612], [3.908, 3.683, 12.516], [9.527, 10.202, 8.935], [8.196, 5.754, 10.739], [0.786, 3.398, 5.437], [0.012, 2.789, 13.156], [9.594, 10.434, 13.275], [9.843, 9.339, 10.206], [3.223, 7.822, 10.331], [2.149, 6.952, 11.217], [2.064, 4.099, 7.775], [3.186, 9.293, 9.607], [2.122, 8.534, 14.69], [1.741, 9.798, 5.801], [8.498, 4.186, 11.166], [8.673, 8.107, 7.243], [3.147, 9.31, 7.999], [0.83, 7.818, 11.47], [4.13, 6.69, 14.663], [7.082, 9.064, 11.784], [3.262, 2.797, 5.736], [2.335, 5.307, 8.846], [7.329, 8.209, 10.379], [6.425, 0.08, 11.505], [5.057, 0.752, 11.019], [6.181, 8.149, 12.692], [0.245, 10.005, 6.335], [3.929, 2.718, 22.672], [7.394, 4.165, 17.633], [3.242, 2.947, 15.32], [1.488, 2.717, 22.733], [9.339, 0.853, 18.52], [2.637, 4.467, 22.307], [9.137, 7.966, 20.718], [0.979, 9.699, 15.968], [0.048, 6.216, 21.208], [9.178, 9.722, 22.669], [5.193, 7.942, 17.055], [10.436, 6.242, 19.054], [9.958, 2.773, 19.033], [5.159, 9.703, 19.089], [7.885, 6.28, 18.928], [9.177, 2.721, 22.671], [6.736, 2.719, 22.726], [2.636, 0.966, 22.306], [6.417, 0.969, 20.908], [5.05, 6.169, 19.083], [7.883, 4.468, 22.3], [3.491, 4.304, 18.519], [1.487, 9.715, 22.731], [0.05, 2.718, 21.202], [9.14, 0.975, 20.715], [1.593, 2.482, 16.268], [3.676, 0.745, 18.584], [8.025, 9.704, 18.681], [0.115, 0.901, 16.994], [5.003, 2.748, 19.024], [2.636, 7.965, 22.308], [1.614, 6.034, 15.075], [0.948, 6.092, 16.932], [5.298, 6.219, 21.198], [6.412, 4.469, 20.909], [7.884, 7.968, 22.3], [7.575, 1.315, 17.512], [6.121, 2.648, 17.123], [3.889, 0.969, 20.721], [2.35, 0.616, 15.861], [6.736, 6.219, 22.724], [3.93, 9.721, 22.678], [9.041, 7.97, 18.502], [3.888, 7.973, 20.721], [3.953, 7.938, 18.588], [7.886, 0.969, 22.298], [1.165, 0.968, 20.917], [0.052, 9.716, 21.202], [9.705, 5.145, 16.756], [9.118, 4.62, 18.608], [4.963, 0.875, 17.058], [5.299, 2.718, 21.199], [2.575, 2.34, 18.27], [7.645, 7.873, 17.001], [2.564, 6.548, 18.224], [1.163, 4.469, 20.921], [1.489, 6.216, 22.739], [3.932, 6.219, 22.675], [10.423, 9.655, 19.165], [6.737, 9.719, 22.726], [6.506, 9.844, 15.387], [2.661, 9.508, 18.234], [9.134, 4.475, 20.716], [3.885, 4.473, 20.718], [9.178, 6.218, 22.68], [6.256, 2.933, 15.154], [1.165, 7.963, 20.92], [6.511, 9.815, 17.3], [5.298, 9.72, 21.203], [6.442, 6.144, 17.488], [8.45, 9.54, 12.566], [6.414, 7.97, 20.909], [9.951, 9.951, 14.743], [5.534, 3.848, 11.513], [1.798, 4.315, 17.325], [8.151, 4.67, 15.71], [7.301, 2.449, 13.54], [4.051, 1.146, 15.29], [4.648, 4.444, 14.73], [3.937, 1.086, 12.182], [6.614, 5.806, 15.48], [1.253, 8.414, 18.838], [0.227, 8.086, 17.107], [0.86, 2.35, 10.416], [6.059, 7.839, 14.791], [4.804, 4.513, 17.048]]}, "structure_after_r2SCAN": {"cell_angstrom": [10.5, 10.5, 28.0], "elements": "O O O O O Si Si O O O O O O O Si O O Si O O O Si Si Si Si O O Si O O O Si O Si O O O O O O O Si O O O Si O Si O O Si Si O O Si O Si O O Si Si O O O Si O Si O O Si O Si O O O O Hf Hf O Hf Hf O O O O O O O O Hf O O Hf Hf O Hf O Hf Hf O O O Hf O Hf Hf O Hf O Hf O O O O Hf O Hf Hf O Hf O Hf O Hf O O O O O O O O O O O O O O O Hf Hf Hf O O O Li O Li Li Li Eu O O Li O Li Eu O", "tags": "00010000110000011110000101110100111110010010011010111110110100111001111021121221221111122221212221111121122211212212122211121112221211222121211211111111111111", "positions_angstrom": [[8.595, 2.858, 5.261], [7.49, 2.323, 7.571], [4.572, 2.184, 7.856], [2.679, 6.568, 12.588], [8.938, 7.068, 8.512], [7.246, 3.088, 6.162], [4.482, 1.883, 6.266], [7.182, 4.684, 6.445], [7.14, 3.618, 11.91], [4.436, 10.196, 9.966], [0.291, 10.341, 7.926], [3.583, 8.041, 5.809], [9.866, 8.601, 6.219], [5.073, 6.066, 6.373], [10.054, 2.414, 5.863], [9.744, 3.841, 12.074], [0.301, 2.915, 14.541], [4.07, 2.857, 9.269], [2.759, 2.298, 10.12], [5.875, 2.416, 5.582], [7.478, 7.368, 6.411], [3.532, 6.531, 6.413], [8.811, 2.454, 8.493], [2.598, 7.007, 14.208], [6.568, 6.095, 6.948], [8.723, 3.614, 9.596], [1.812, 9.997, 10.242], [2.935, 2.429, 11.862], [2.935, 6.519, 7.934], [3.836, 4.477, 9.326], [10.207, 0.818, 5.525], [3.209, 9.513, 6.397], [1.324, 2.27, 12.163], [0.616, 9.297, 11.126], [0.406, 10.211, 12.383], [9.261, 1.45, 13.039], [9.144, 1.171, 9.437], [2.65, 5.409, 5.599], [6.499, 6.269, 8.569], [5.27, 2.254, 10.244], [4.184, 0.282, 6.021], [2.167, 3.931, 6.14], [1.59, 5.703, 10.177], [8.343, 9.506, 8.038], [10.048, 2.59, 7.473], [7.712, 6.827, 9.612], [3.764, 3.713, 12.279], [9.527, 10.202, 8.935], [8.175, 5.77, 10.746], [0.786, 3.398, 5.437], [-0.076, 2.672, 13.026], [9.532, 10.321, 13.291], [9.821, 9.32, 10.189], [3.16, 7.825, 10.276], [2.121, 6.926, 11.173], [2.064, 4.099, 7.775], [3.165, 9.304, 9.606], [2.151, 8.508, 14.634], [1.741, 9.798, 5.801], [8.411, 4.175, 11.142], [8.673, 8.107, 7.243], [3.147, 9.31, 7.999], [0.779, 7.757, 11.432], [4.107, 6.586, 14.588], [7.016, 9.094, 11.704], [3.262, 2.797, 5.736], [2.335, 5.307, 8.846], [7.339, 8.244, 10.311], [6.467, 0.156, 11.428], [5.051, 0.777, 10.996], [5.937, 8.222, 12.448], [0.245, 10.005, 6.335], [3.783, 2.524, 22.348], [7.303, 3.981, 17.371], [3.124, 2.648, 14.983], [1.342, 2.524, 22.409], [9.228, 0.68, 18.248], [2.491, 4.273, 21.983], [8.991, 7.773, 20.394], [1.003, 9.521, 16.029], [-0.097, 6.022, 20.884], [9.032, 9.528, 22.345], [5.152, 7.77, 16.818], [10.323, 6.044, 18.745], [9.855, 2.587, 18.735], [4.942, 9.528, 18.76], [7.784, 6.102, 18.612], [9.031, 2.527, 22.347], [6.59, 2.525, 22.402], [2.49, 0.773, 21.982], [6.271, 0.775, 20.584], [4.93, 5.961, 18.771], [7.737, 4.274, 21.976], [3.446, 4.122, 18.268], [1.342, 9.521, 22.408], [-0.096, 2.525, 20.879], [8.994, 0.781, 20.391], [1.558, 2.323, 16.107], [3.455, 0.488, 18.125], [7.906, 9.511, 18.408], [0.087, 0.782, 16.775], [4.946, 2.628, 18.731], [2.49, 7.772, 21.985], [1.536, 5.989, 14.862], [0.84, 5.873, 16.697], [5.153, 6.025, 20.874], [6.267, 4.275, 20.585], [7.738, 7.774, 21.977], [7.513, 1.151, 17.268], [6.046, 2.471, 16.898], [3.743, 0.775, 20.397], [2.466, 0.44, 16.115], [6.591, 6.026, 22.4], [3.784, 9.527, 22.354], [8.92, 7.786, 18.192], [3.742, 7.779, 20.398], [3.846, 7.716, 18.298], [7.74, 0.775, 21.974], [1.019, 0.774, 20.593], [-0.094, 9.522, 20.878], [9.65, 4.865, 16.477], [9.003, 4.418, 18.316], [4.934, 0.716, 16.818], [5.153, 2.525, 20.876], [2.507, 2.22, 18.101], [7.574, 7.686, 16.678], [2.442, 6.349, 17.974], [1.017, 4.276, 20.597], [1.344, 6.022, 22.415], [3.786, 6.025, 22.351], [10.311, 9.455, 18.821], [6.592, 9.526, 22.402], [6.444, 9.75, 15.168], [2.456, 9.173, 17.899], [8.988, 4.281, 20.392], [3.74, 4.279, 20.395], [9.032, 6.024, 22.356], [6.186, 2.738, 14.928], [1.019, 7.769, 20.596], [6.395, 9.653, 17.076], [5.152, 9.526, 20.879], [6.352, 5.941, 17.201], [8.376, 9.42, 12.574], [6.269, 7.776, 20.586], [9.968, 9.804, 14.715], [5.429, 3.944, 11.342], [1.814, 4.146, 16.978], [8.05, 4.386, 15.45], [7.214, 2.268, 13.36], [4.019, 0.908, 15.074], [4.562, 4.274, 14.489], [3.904, 1.092, 12.137], [6.58, 5.58, 15.226], [1.133, 8.018, 18.644], [0.111, 7.843, 16.834], [1.006, 1.576, 10.256], [6.118, 7.693, 14.562], [4.735, 4.316, 16.769]]}, "run_times": ["melt and quench of 2 cells with the learned potential PET-MAD, 64 runs (158 atoms): 2,385 to 8,023 s each on 4 vCPUs (AMD EPYC, Intel Xeon).", "r²SCAN relaxation in VASP, 128 runs (158 atoms): 841 to 3,343 s each on 16 vCPUs (AMD EPYC, Intel Xeon).", "HSE06 single point in VASP, 4 runs (158 atoms): 1,158 to 1,667 s each on 16 vCPUs (AMD EPYC, Intel Xeon)."]}